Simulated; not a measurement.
{"material": "Pmn2₁ TaIrTe₄(001) on P-6m2 MoC(10-11)", "family": "joints between two conductors", "design": {"substrate": "MoC", "film": "TaIrTe4", "fit": 1}, "method": "One abrupt interface between two stoichiometric slabs in vacuum, at 0 K, with the film strained to the substrate. Indices are on the axes of each space group's standard setting. Each crystal was relaxed beforehand in r²SCAN+rVV10 in VASP. The learned potential PET-MAD ranked its faces and endings, and with D3 chose the arrangement, and but for magnetic metals and some other magnets set the film's thinning and inner displacements and each slab's far face, which DFT holds as they are. r²SCAN+rVV10 in our DFT code (PAW, 480 eV, dipole correction) relaxed up to 6 Å on each side of the interface, and the same atoms of each slab alone, for up to three pairs of endings. The values are those of the pair with the highest work of separation less the cost of its two cuts, which is the potential's less what the bare slabs gain in DFT.", "check_against_measurements": {"summary": "The works were compared with published values for 30 pairs. The 6 pairs of solid elements, whose values rest on estimated surface energies, were 0.27 J/m² off (root mean square), but the 24 of a metal on a carbide, nitride or boride, mostly measured as liquid drops and then raised by 28% (the median by which the solid metals' calculated surface energies exceed their liquids' measured surface tensions), were 1.3 J/m² too high on average, and their differences hardly beat predicting none (1.15 against 1.26 J/m²). The work functions of 41 faces, nearly all of elements, were 0.31 eV off, and 0.11 eV too low on average. Works between other compounds, and the distance, are unchecked. About a fifth of the library was added after this comparison: most of its magnets, ordered alloys and semimetals, every crystal of over 24 atoms, and those with Pr, Nd or a noble gas.", "properties": {"work of separation": {"bar": "missed, with an error in a change of 1.18 J/m², against a bar of 0.45 and 1.44 for predicting no change", "least_change_taken_as_resolved": "1.45 J/m²"}, "contact potential": {"bar": "missed, with an error in a change of 0.41 eV, against a bar of 0.30 and 0.82 for predicting no change", "least_change_taken_as_resolved": "0.45 eV"}}}, "warnings": ["Nothing tests how far the two crystals would react in time, or whether this interface could be grown. Other faces, endings or oxygen contents can give very different values."], "caution": "Some of these results are doubtful; see the notes after them.", "substrate": {"formula": "MoC", "space_group": "P-6m2", "lattice_lengths_A": [2.909, 2.909, 2.82], "face": "(10-11)", "cells_in_the_ending": 1, "outer_planes_before_relaxing": "Mo, C at 0.3 Å, Mo at 1.9 Å, C at 2.2 Å", "on_the_relaxed_bare_face": "each element's outermost atom lies at a depth of 0.0 Å for Mo and 0.2 Å for C", "bare_work_function_eV": 4.03}, "film": {"formula": "TaIrTe4", "space_group": "Pmn2_1", "lattice_lengths_A": [3.817, 12.539, 13.399], "face": "(001)", "cells_in_the_ending": 1, "outer_planes_before_relaxing": "Te₂, Te₂ at 0.6 Å, Ta₂Ir₂ at 2.0 Å", "on_the_relaxed_bare_face": "each element's outermost atom lies at a depth of 0.0 Å for Te, 1.9 Å for Ta and 1.9 Å for Ir", "note": "The lattice lengths are the unstrained crystal's, and the bare levels the strained film's.", "bare_work_function_eV": 4.64}, "fit": "2 cells of TaIrTe₄(001) on 9 of MoC(10-11), with [100] along [10-1-2], in 99.0 Å² and 174 atoms; the film is strained by +4.4% and −0.9% in the plane and −1.1% along its normal", "values": {"work_of_separation_J_per_m2": 1.19, "shortest_distance_across_A": 2.72, "contact_potential_eV": 0.61}, "standard_errors": {"contact_potential_eV": 0.05}, "definitions": {"work_of_separation_J_per_m2": "The energy to part the interface into two relaxed slabs, with the film still strained.", "shortest_distance_across_A": "The shortest distance between an atom of the substrate and one of the film.", "contact_potential_eV": "The film's work function less the substrate's, on the bare faces that join.", "standard_errors": "Rough allowances for tied endings, a field in a slab, charge in r²SCAN's bands or a semimetal's gap on the k-mesh. They aren't statistical, and leave out the method's own error."}, "search": ["the learned potential PET-MAD, with D3's dispersion, relaxed 32 placings, and has a work of separation of 1.27 J/m² for this one", "MoC ends, before relaxing and in one cell of its face, in Mo, C at 0.3 Å, Mo at 1.9 Å, C at 2.2 Å", "TaIrTe₄ ends, before relaxing and in one cell of its face, in Te₂, Te₂ at 0.6 Å, Ta₂Ir₂ at 2.0 Å"], "other_endings": [], "bonding": "shortest distance across 2.72 Å (Te–Mo, the film's atom first); contacts within 1.17 times their covalent radii and 0.7 Å of both atoms' shortest: Te–Mo 11.1 per nm² at 2.72–3.36 Å", "structure": {"cell_A": [[0.0, 7.562, 0.0], [-13.089, 3.781, 0.0], [0.0, 0.0, 38.4]], "symbols": "C Mo C Mo C Mo C Mo C Mo C Mo C Mo C Mo C Mo C Mo C Mo C Mo C Mo C Mo C Mo C Mo C Mo C Mo C Mo C Mo C Mo C Mo C Mo C Mo C Mo C Mo C Mo C Mo C Mo C Mo C Mo C Mo C Mo C Mo C Mo C Mo C Mo C Mo C Mo C Mo C Mo C Mo C Mo C Mo C Mo C Mo C Mo C Mo C Mo C Mo C Mo C Mo C Mo C Mo C Mo C Mo C Mo C Mo C Mo C Mo C Mo C Mo C Mo Te Te Te Te Ta Ir Ir Ta Te Te Te Te Te Te Te Te Ta Ir Ir Ta Te Te Te Te Te Te Te Te Ta Ir Ir Ta Te Te Te Te Te Te Te Te Ta Ir Ir Ta Te Te Te Te", "substrate_atoms": 126, "positions_from_the_learned_potential_A": [[-8.73, 2.82, 7.11], [-10.18, 8.85, 7.35], [-8.73, 8.32, 8.92], [-8.73, 2.92, 9.2], [-10.18, 9.98, 10.78], [-8.73, 8.39, 11.09], [-10.18, 7.92, 12.64], [-10.18, 10.09, 12.96], [-8.73, 9.61, 14.51], [-10.18, 8.02, 14.82], [-10.17, 3.75, 16.39], [-8.72, 9.68, 16.72], [-10.19, 9.17, 18.21], [-11.65, 7.61, 18.53], [-7.27, 6.6, 7.11], [-8.72, 5.07, 7.35], [-7.27, 4.54, 8.92], [-7.27, 6.7, 9.2], [-8.73, 6.2, 10.78], [-7.27, 4.61, 11.09], [-8.73, 4.14, 12.64], [-8.73, 6.31, 12.96], [-7.27, 5.83, 14.51], [-8.72, 4.23, 14.82], [-8.72, 7.54, 16.38], [-7.27, 5.91, 16.71], [-8.73, 5.41, 18.18], [-10.21, 3.84, 18.48], [-5.82, 2.82, 7.11], [-7.27, 8.85, 7.35], [-5.82, 8.32, 8.92], [-5.82, 2.92, 9.2], [-7.27, 2.42, 10.78], [-5.82, 8.39, 11.09], [-7.27, 7.92, 12.64], [-7.27, 2.53, 12.96], [-5.82, 2.05, 14.52], [-7.27, 8.01, 14.82], [-7.28, 3.74, 16.4], [-5.82, 2.13, 16.72], [-7.27, 9.16, 18.2], [-8.73, 7.58, 18.51], [-4.36, 6.6, 7.11], [-5.82, 5.07, 7.35], [-4.36, 4.54, 8.92], [-4.36, 6.7, 9.2], [-5.82, 6.2, 10.78], [-4.36, 4.61, 11.09], [-5.82, 4.14, 12.64], [-5.82, 6.31, 12.96], [-4.36, 5.83, 14.51], [-5.82, 4.23, 14.82], [-5.82, 7.53, 16.4], [-4.36, 5.9, 16.71], [-5.82, 5.41, 18.18], [-7.24, 3.82, 18.52], [-2.91, 2.82, 7.11], [-4.36, 1.29, 7.35], [-2.91, 8.32, 8.92], [-2.91, 2.92, 9.2], [-4.37, 2.42, 10.78], [-2.91, 8.39, 11.09], [-4.36, 7.92, 12.64], [-4.36, 2.53, 12.96], [-2.91, 2.05, 14.51], [-4.36, 8.01, 14.82], [-4.36, 3.74, 16.41], [-2.91, 2.12, 16.72], [-4.36, 1.6, 18.2], [-5.81, 7.61, 18.54], [-1.46, 6.6, 7.11], [-2.91, 5.07, 7.35], [-1.46, 4.54, 8.92], [-1.46, 6.7, 9.2], [-2.91, 6.2, 10.78], [-1.46, 4.61, 11.09], [-2.91, 4.14, 12.64], [-2.91, 6.31, 12.96], [-1.45, 5.83, 14.51], [-2.91, 4.23, 14.82], [-2.91, 7.54, 16.37], [-1.45, 5.91, 16.7], [-2.91, 5.39, 18.19], [-4.38, 3.81, 18.53], [-0.0, 2.82, 7.11], [-1.45, 1.29, 7.35], [-0.0, 0.75, 8.92], [-0.0, 2.92, 9.2], [-1.46, 2.42, 10.78], [-0.0, 0.83, 11.09], [-1.45, 7.92, 12.64], [-1.45, 2.53, 12.96], [-13.09, 5.83, 14.51], [-1.45, 0.45, 14.82], [-1.46, 3.75, 16.4], [-13.08, 5.91, 16.71], [-1.44, 1.6, 18.21], [-2.91, 7.58, 18.48], [-11.64, 10.38, 7.11], [-13.09, 8.85, 7.35], [-11.64, 8.32, 8.92], [-11.64, 10.48, 9.2], [-0.0, 6.2, 10.78], [-11.64, 8.39, 11.09], [-0.0, 4.14, 12.64], [-13.09, 10.09, 12.96], [-11.64, 9.62, 14.51], [-13.09, 8.01, 14.82], [-13.09, 11.32, 16.4], [-11.64, 9.7, 16.71], [-0.02, 5.43, 18.19], [-1.42, 3.82, 18.5], [-10.18, 6.6, 7.11], [-11.63, 5.07, 7.35], [-10.18, 4.54, 8.92], [-10.18, 6.7, 9.2], [-11.64, 6.2, 10.78], [-10.18, 4.61, 11.09], [-11.64, 4.14, 12.64], [-11.64, 6.31, 12.96], [-10.18, 5.83, 14.51], [-11.64, 4.23, 14.82], [-11.64, 7.54, 16.39], [-10.18, 5.93, 16.69], [-11.62, 5.44, 18.18], [-13.07, 3.84, 18.55], [-6.23, 2.93, 31.29], [-12.97, 10.5, 31.27], [-9.57, 8.61, 30.82], [-3.05, 4.83, 30.72], [-6.93, 8.61, 29.41], [-0.63, 4.83, 29.46], [-4.35, 2.93, 29.34], [-11.13, 10.49, 29.35], [-1.93, 6.72, 28.13], [-8.5, 2.93, 27.96], [-5.05, 8.61, 27.53], [-11.86, 8.61, 27.48], [-1.49, 4.78, 24.79], [-7.7, 8.59, 24.72], [-11.2, 10.49, 24.29], [-4.55, 2.94, 24.14], [-0.64, 6.47, 22.83], [-6.98, 2.91, 22.92], [-3.26, 4.86, 22.76], [-9.53, 8.87, 22.8], [-5.72, 8.52, 21.48], [-12.05, 8.55, 21.29], [-2.54, 6.77, 21.0], [-8.74, 3.05, 20.79], [-6.23, 6.72, 31.29], [-12.97, 6.72, 31.27], [-9.57, 4.83, 30.82], [-3.05, 1.05, 30.72], [-6.93, 4.83, 29.41], [-0.63, 1.05, 29.46], [-4.35, 6.72, 29.34], [-11.13, 6.71, 29.35], [-1.93, 2.94, 28.13], [-8.5, 6.71, 27.96], [-5.05, 4.83, 27.53], [-11.86, 4.82, 27.48], [-1.31, 1.06, 24.56], [-7.75, 4.8, 24.68], [-11.09, 6.76, 24.11], [-4.54, 6.76, 24.14], [-0.67, 3.12, 22.77], [-7.0, 6.7, 22.92], [-3.29, 1.07, 22.73], [-9.63, 4.68, 22.78], [-5.72, 4.8, 21.54], [-12.35, 4.72, 21.37], [-2.68, 3.03, 20.9], [-8.97, 6.78, 21.08]], "relaxed_positions_A": [[-8.73, 2.82, 7.11], [-10.18, 8.85, 7.35], [-8.73, 8.32, 8.92], [-8.73, 2.92, 9.2], [-10.18, 9.98, 10.78], [-8.73, 8.39, 11.09], [-10.18, 7.92, 12.64], [-10.18, 10.09, 12.96], [-8.72, 9.59, 14.53], [-10.18, 7.98, 14.83], [-10.18, 3.71, 16.42], [-8.73, 9.64, 16.74], [-10.2, 9.12, 18.25], [-11.66, 7.6, 18.55], [-7.27, 6.6, 7.11], [-8.72, 5.07, 7.35], [-7.27, 4.54, 8.92], [-7.27, 6.7, 9.2], [-8.73, 6.2, 10.78], [-7.27, 4.61, 11.09], [-8.73, 4.14, 12.64], [-8.73, 6.31, 12.96], [-7.27, 5.8, 14.53], [-8.73, 4.2, 14.83], [-8.73, 7.5, 16.41], [-7.27, 5.86, 16.7], [-8.72, 5.34, 18.21], [-10.24, 3.8, 18.5], [-5.82, 2.82, 7.11], [-7.27, 8.85, 7.35], [-5.82, 8.32, 8.92], [-5.82, 2.92, 9.2], [-7.27, 2.42, 10.78], [-5.82, 8.39, 11.09], [-7.27, 7.92, 12.64], [-7.27, 2.53, 12.96], [-5.81, 2.03, 14.53], [-7.27, 7.98, 14.83], [-7.27, 3.7, 16.43], [-5.82, 2.08, 16.72], [-7.26, 9.12, 18.23], [-8.7, 7.51, 18.54], [-4.36, 6.6, 7.11], [-5.82, 5.07, 7.35], [-4.36, 4.54, 8.92], [-4.36, 6.7, 9.2], [-5.82, 6.2, 10.78], [-4.36, 4.61, 11.09], [-5.82, 4.14, 12.64], [-5.82, 6.31, 12.96], [-4.36, 5.8, 14.52], [-5.82, 4.19, 14.83], [-5.82, 7.49, 16.41], [-4.36, 5.85, 16.71], [-5.82, 5.38, 18.22], [-7.23, 3.79, 18.52], [-2.91, 2.82, 7.11], [-4.36, 1.29, 7.35], [-2.91, 8.32, 8.92], [-2.91, 2.92, 9.2], [-4.37, 2.42, 10.78], [-2.91, 8.39, 11.09], [-4.36, 7.92, 12.64], [-4.36, 2.53, 12.96], [-2.91, 2.02, 14.53], [-4.36, 7.98, 14.83], [-4.36, 3.7, 16.43], [-2.91, 2.08, 16.73], [-4.37, 1.56, 18.23], [-5.81, 7.56, 18.55], [-1.46, 6.6, 7.11], [-2.91, 5.07, 7.35], [-1.46, 4.54, 8.92], [-1.46, 6.7, 9.2], [-2.91, 6.2, 10.78], [-1.46, 4.61, 11.09], [-2.91, 4.14, 12.64], [-2.91, 6.31, 12.96], [-1.45, 5.81, 14.53], [-2.91, 4.19, 14.83], [-2.91, 7.49, 16.39], [-1.45, 5.87, 16.7], [-2.92, 5.32, 18.21], [-4.4, 3.78, 18.55], [-0.0, 2.82, 7.11], [-1.45, 1.29, 7.35], [-0.0, 0.75, 8.92], [-0.0, 2.92, 9.2], [-1.46, 2.42, 10.78], [-0.0, 0.83, 11.09], [-1.45, 7.92, 12.64], [-1.45, 2.53, 12.96], [-13.09, 5.81, 14.53], [-1.46, 0.42, 14.82], [-1.45, 3.71, 16.42], [-13.09, 5.87, 16.71], [-1.44, 1.56, 18.24], [-2.95, 7.52, 18.5], [-11.64, 10.38, 7.11], [-13.09, 8.85, 7.35], [-11.64, 8.32, 8.92], [-11.64, 10.48, 9.2], [-0.0, 6.2, 10.78], [-11.64, 8.39, 11.09], [0.0, 4.14, 12.64], [-13.09, 10.09, 12.96], [-11.63, 9.59, 14.53], [-13.09, 7.98, 14.83], [-13.09, 11.28, 16.4], [-11.64, 9.65, 16.71], [-0.01, 5.42, 18.22], [-1.38, 3.79, 18.51], [-10.18, 6.6, 7.11], [-11.63, 5.07, 7.35], [-10.18, 4.54, 8.92], [-10.18, 6.7, 9.2], [-11.64, 6.2, 10.78], [-10.18, 4.61, 11.09], [-11.64, 4.14, 12.64], [-11.64, 6.31, 12.96], [-10.18, 5.8, 14.53], [-11.64, 4.2, 14.83], [-11.64, 7.5, 16.41], [-10.18, 5.88, 16.71], [-11.63, 5.42, 18.23], [-13.07, 3.81, 18.55], [-6.27, 2.66, 31.35], [-13.01, 10.22, 31.33], [-9.6, 8.33, 30.87], [-3.08, 4.55, 30.78], [-6.96, 8.33, 29.46], [-0.66, 4.55, 29.52], [-4.38, 2.66, 29.4], [-11.17, 10.22, 29.41], [-1.96, 6.44, 28.18], [-8.53, 2.66, 28.01], [-5.09, 8.33, 27.59], [-11.89, 8.33, 27.54], [-1.49, 4.49, 24.75], [-7.73, 8.33, 24.64], [-11.31, 10.27, 24.31], [-4.63, 2.7, 24.09], [-0.78, 6.42, 22.94], [-7.0, 2.65, 22.81], [-3.3, 4.6, 22.76], [-9.65, 8.66, 22.83], [-5.75, 8.25, 21.45], [-12.24, 8.29, 21.39], [-2.54, 6.54, 21.0], [-8.82, 2.73, 20.78], [-6.27, 6.44, 31.35], [-13.01, 6.44, 31.33], [-9.6, 4.55, 30.87], [-3.08, 0.77, 30.78], [-6.96, 4.55, 29.46], [-0.66, 0.77, 29.52], [-4.38, 6.44, 29.4], [-11.17, 6.44, 29.41], [-1.96, 2.66, 28.18], [-8.53, 6.44, 28.01], [-5.09, 4.55, 27.59], [-11.89, 4.55, 27.54], [-1.51, 0.79, 24.73], [-7.78, 4.51, 24.61], [-11.15, 6.47, 24.15], [-4.61, 6.46, 24.11], [-0.74, 2.66, 22.85], [-7.02, 6.41, 22.85], [-3.35, 0.81, 22.76], [-9.7, 4.38, 22.76], [-5.74, 4.52, 21.44], [-12.36, 4.43, 21.33], [-2.64, 2.78, 20.9], [-9.09, 6.56, 21.12]], "largest_force_eV_per_A": 0.235}, "notes_on_the_results": {"warnings": ["TaIrTe₄ has few states at its Fermi level, which its faces, strain or doping can therefore move, and it's calculated without spin–orbit coupling. On this k-mesh its slab shows a gap of 0.11 eV, within which that level is unsure, and the standard errors allow half of it."]}, "run_times": ["structure search with the learned potential PET-MAD and D3 (174 atoms): 257 s on 16 vCPUs (Intel Xeon).", "r²SCAN+rVV10 relaxation of a slab in our DFT code, 3 runs (48 to 174 atoms): 71 to 1,144 s each on 16 vCPUs (Intel Xeon).", "r²SCAN+rVV10 single point of a slab in our DFT code, 2 runs (126 to 174 atoms): 121 to 450 s each on 60 vCPUs (AMD EPYC).", "r²SCAN+rVV10 single point of a slab in our DFT code (48 atoms): 160 s on 16 vCPUs (Intel Xeon)."]}